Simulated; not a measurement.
{"formula": "C30H34P2S2", "space_group": "P1", "property": "effective masses", "method": {"name": "r²SCAN+rVV10 without spin–orbit coupling or phonons, as the bare bands' conductivity masses, averaged over each edge's carriers at 300 K", "program": "The DFT code and BoltzTraP2 26.3.1"}, "notes": ["A carrier's mass is the harmonic mean over directions.", "The distance to the next band is the least at one k-point, among the states within 0.1 eV of the edge.", "A density-of-states mass gives the effective density of states at 300 K, and can lie under the conductivity mass where a band isn't parabolic.", "Values are capped at 50 mₑ. A heavier mass is only rough, and the interpolation's noise can make it far too light.", "Coordinates of k are in the reciprocal axes of the conventional cell.", "The remaining notes are on the crystal's structure and ground state.", "In a crystal of molecules, the gap in r²SCAN+rVV10 was typically 35 to 45% narrower than by G₀W₀ in our tests."], "caution": "Some of these results are doubtful; see the notes after them.", "values": {"electron_mass_mₑ": 17, "electron_masses_by_direction_mₑ": {"at 15° from a": 7.1, "at 19° from the normal to the ab plane": 31, "at 2° from the normal to the ac plane": "over 50"}, "electron_density_of_states_mass_mₑ": 9.9, "effective_density_of_conduction_states_at_300_K_per_cm3": 7.9e+20, "conduction_bottom_at": "zone-boundary point k = (0, 0.5, 0.5)", "distance_to_the_next_conduction_band_eV": 0.59, "hole_mass_mₑ": 7.9, "hole_masses_by_direction_mₑ": {"along b": 2.9, "at 11° from a": 38, "at 7° from the normal to the ab plane": "over 50"}, "hole_density_of_states_mass_mₑ": 7.0, "effective_density_of_valence_states_at_300_K_per_cm3": 4.6e+20, "valence_top_at": "zone-boundary point k = (0.5, 0, 0.5)", "distance_to_the_next_valence_band_eV": 0.38}, "structure": {"cell": {"a": 7.33, "b": 8.339, "c": 11.232, "alpha": 79.09, "beta": 83.89, "gamma": 80.97}, "sites": [["C", "1a", 0, 0, 0], ["C", "1a", 0.0012, 0.1651, 0.9697], ["C", "1a", 0.0526, 0.8473, 0.827], ["C", "1a", 0.0882, 0.4206, 0.0334], ["C", "1a", 0.0968, 0.2382, 0.0513], ["C", "1a", 0.1818, 0.1266, 0.1411], ["C", "1a", 0.2825, 0.1664, 0.2324], ["C", "1a", 0.3769, 0.2573, 0.4265], ["C", "1a", 0.3962, 0.4593, 0.5572], ["C", "1a", 0.3997, 0.2941, 0.5459], ["C", "1a", 0.4151, 0.2683, 0.2111], ["C", "1a", 0.4228, 0.5007, 0.6674], ["C", "1a", 0.4251, 0.1717, 0.6497], ["C", "1a", 0.4509, 0.3782, 0.7689], ["C", "1a", 0.4502, 0.214, 0.7601], ["C", "1a", 0.466, 0.3211, 0.3195], ["C", "1a", 0.5107, 0.3191, 0.0893], ["C", "1a", 0.6069, 0.4351, 0.3066], ["C", "1a", 0.6952, 0.7658, 0.8653], ["C", "1a", 0.7565, 0.8543, 0.9429], ["C", "1a", 0.812, 0.7184, 0.7683], ["C", "1a", 0.8379, 0.0074, 0.3055], ["C", "1a", 0.8614, 0.0513, 0.4289], ["C", "1a", 0.8988, 0.7097, 0.2694], ["C", "1a", 0.9206, 0.2713, 0.8604], ["C", "1a", 0.9353, 0.8972, 0.9242], ["C", "1a", 0.961, 0.23, 0.5583], ["C", "1a", 0.9911, 0.7589, 0.7496], ["C", "1a", 0.9832, 0.8653, 0.2707], ["C", "1a", 0.9905, 0.1786, 0.4332], ["H", "1a", 0.0299, 0.3241, 0.7981], ["H", "1a", 0.0343, 0.3325, 0.5626], ["H", "1a", 0.0826, 0.7245, 0.6734], ["H", "1a", 0.0876, 0.8337, 0.3377], ["H", "1a", 0.1457, 0.4604, 0.1064], ["H", "1a", 0.1643, 0.4683, 0.948], ["H", "1a", 0.1914, 0.8808, 0.8117], ["H", "1a", 0.3698, 0.5556, 0.479], ["H", "1a", 0.4203, 0.6293, 0.6736], ["H", "1a", 0.4284, 0.0436, 0.6422], ["H", "1a", 0.4708, 0.2527, 0.0237], ["H", "1a", 0.4734, 0.4115, 0.8542], ["H", "1a", 0.4719, 0.1174, 0.839], ["H", "1a", 0.4792, 0.452, 0.0565], ["H", "1a", 0.5444, 0.5621, 0.2743], ["H", "1a", 0.5546, 0.7364, 0.8811], ["H", "1a", 0.6609, 0.2905, 0.0936], ["H", "1a", 0.6635, 0.4319, 0.3929], ["H", "1a", 0.6627, 0.892, 0.0172], ["H", "1a", 0.7201, 0.4056, 0.2392], ["H", "1a", 0.7009, 0.9693, 0.3099], ["H", "1a", 0.7255, 0.1027, 0.466], ["H", "1a", 0.7636, 0.6507, 0.7071], ["H", "1a", 0.7972, 0.731, 0.2016], ["H", "1a", 0.8131, 0.2668, 0.5797], ["H", "1a", 0.8243, 0.3759, 0.8853], ["H", "1a", 0.8268, 0.6733, 0.3585], ["H", "1a", 0.8367, 0.1181, 0.2352], ["H", "1a", 0.8478, 0.2022, 0.8124], ["H", "1a", 0.9044, 0.9389, 0.4934], ["H", "1a", 0.9585, 0.287, 0.3625], ["H", "1a", 0.9452, 0.4817, 0.0257], ["H", "1a", 1.0052, 0.6081, 0.2513], ["H", "1a", 1.0078, 0.1265, 0.6287], ["P", "1a", 0.13, 0.9238, 0.132], ["P", "1a", 0.2383, 0.11, 0.3967], ["S", "1a", 0.3309, 0.8828, 0.4704], ["S", "1a", 0.3398, 0.7549, 0.1057]], "relaxed_in": "r²SCAN+rVV10", "starting_structure": "a measured one from the Crystallography Open Database"}, "ground_state": {"method": "r²SCAN+rVV10", "program": "dft", "energy_above_hull_meV_per_atom": 122, "magnetic_order": "none"}, "notes_on_the_results": {"notes": ["Electrons, whose edge lies at the zone-boundary point k = (0, 0.5, 0.5): 7.11 mₑ at 15° from a, 30.9 at 19° from the normal to the ab plane and 730 at 2° from the normal to the ac plane, with a harmonic mean of 17.2. Their density-of-states mass, with all bands and valleys, is 9.94 mₑ. At the edge's own wavevector, the next band lies 0.73 eV higher. Among the states within 0.1 eV of the edge, that vertical distance falls to about 0.59 eV.", "Holes, whose edge lies at the zone-boundary point k = (0.5, 0, 0.5): 2.92 mₑ along b, 37.5 at 11° from a and 130 at 7° from the normal to the ab plane, with a harmonic mean of 7.95. Their density-of-states mass, with all bands and valleys, is 6.96 mₑ. At the edge's own wavevector, the next band lies 0.49 eV lower. Among the states within 0.1 eV of the edge, that vertical distance falls to about 0.38 eV.", "HSE06 puts the conduction bottom at zone-boundary point k = (0, 0, 0.5), so the electrons' masses may differ from these."], "on_the_method": {"known_error": "We have no test on crystals of molecules or on bands as narrow as its electrons' and holes', whose masses depend strongly on the functional, and whose real carriers often hop as small polarons."}}, "run_times": {"this_property": ["r²SCAN+rVV10 single point with band energies, 4 runs (68 atoms, 18 k-points): from 32 s (bands at 46 k-points) to 3.3 min (bands at 320 k-points) on 16 vCPUs, summing to 7.6 min.", "BoltzTraP2, band interpolation and Boltzmann transport (68 atoms, 3 bands, 306 irreducible k-points): 3 s on 4 vCPUs (Intel Xeon).", "Together these used 2.0 vCPU-hours."]}}